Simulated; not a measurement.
{"formula": "C20H18N8NiS4", "space_group": "P-1", "property": "spin–orbit splittings at the band edges", "method": {"name": "r²SCAN with spin–orbit coupling", "program": "dft", "known_error": "In our tests on 11 semiconductors with no atom heavier than tellurium, r²SCAN's split-off energies were typically 5% under the measured ones (in Carrier and Wei, arXiv:cond-mat/0403409), while its gaps are usually too narrow, and its spin splittings have had only one test against measurement (Sakano et al., arXiv:1205.3005)."}, "notes": ["The bands, and so the gap, were made self-consistent with spin–orbit coupling, with no atom moved.", "The crystal has an inversion, which with time reversal keeps every level twofold, so no band's spins are split.", "Coordinates of k are in the reciprocal axes of the conventional cell."], "caution": "The crystal's structure or ground state is in some doubt; see the notes after the results.", "structure": {"cell": {"a": 7.307, "b": 9.104, "c": 9.481, "alpha": 92.6, "beta": 106.2, "gamma": 108.43}, "sites": [["Ni", "1a", 0, 0, 0], ["C", "2i", 0.0907, 0.1457, 0.3211], ["C", "2i", 0.1165, 0.2568, 0.4392], ["C", "2i", 0.1557, 0.0195, 0.339], ["C", "2i", 0.2509, 0.9873, 0.4785], ["C", "2i", 0.2617, 0.5106, 0.0191], ["C", "2i", 0.2686, 0.5252, 0.8769], ["C", "2i", 0.3614, 0.6182, 0.2886], ["C", "2i", 0.3728, 0.6346, 0.135], ["C", "2i", 0.4929, 0.7719, 0.0999], ["C", "2i", 0.4978, 0.7825, 0.9564], ["N", "2i", 0.1334, 0.3529, 0.5315], ["N", "2i", 0.3301, 0.9564, 0.5916], ["N", "2i", 0.3855, 0.6606, 0.8478], ["N", "2i", 0.3994, 0.6742, 0.7055], ["H", "2i", 0.1671, 0.4003, 0.0394], ["H", "2i", 0.1843, 0.4329, 0.7834], ["H", "2i", 0.2032, 0.578, 0.2874], ["H", "2i", 0.2878, 0.5812, 0.6342], ["H", "2i", 0.4424, 0.7287, 0.3628], ["H", "2i", 0.4097, 0.1148, 0.0768], ["H", "2i", 0.416, 0.1273, 0.8158], ["H", "2i", 0.3834, 0.7779, 0.6772], ["H", "2i", 0.4249, 0.5297, 0.3327], ["S", "2i", 0.0326, 0.8278, 0.8552], ["S", "2i", 0.1208, 0.8922, 0.1844]], "relaxed_in": "r²SCAN+rVV10", "starting_structure": "a measured one from the Crystallography Open Database"}, "values": {"r²SCAN_gap_without_the_coupling_eV": 1.19, "r²SCAN_gap_with_the_coupling_eV": 1.19, "valence_top_at": "zone-boundary point k = (0, 0.5, −0.5)", "conduction_bottom_at": "near k = (−0.28, 0.04, 0.06)", "valence_spin_splitting_meV": 0, "valence_spin_splitting_coefficient_α_eV_Å": 0, "conduction_spin_splitting_meV": 0, "conduction_spin_splitting_coefficient_α_eV_Å": 0}, "ground_state": {"method": "r²SCAN+rVV10", "program": "dft", "energy_above_hull_meV_per_atom": 283, "magnetic_order": "none"}, "notes_on_the_results": {"notes": ["Without the coupling, neither edge is a threefold level that lies clear of the other bands, so no split-off energy is given.", "The remaining notes are on the crystal's structure and ground state.", "Its volume ends 7% smaller than in the measured structure from which it began. The calculation leaves out thermal and zero-point expansion.", "In our tests on crystals of molecules, so narrow a gap in r²SCAN+rVV10 was typically 40 to 50% narrower than HSE06's."]}, "run_times": {"this_property": ["r²SCAN single point, 2 runs (51 atoms): 7 s (18 k-points) and 22 s (80 k-points) on 16 vCPUs (AMD EPYC).", "r²SCAN single point with band energies, 2 runs (51 atoms, 18 k-points): 20 s (bands at 76 k-points) and 21 s (bands at 67 k-points) on 16 vCPUs (AMD EPYC).", "r²SCAN+SOC single point with band energies (51 atoms, 18 k-points, with a search for the band edges over many further k-points): 20 s on 16 vCPUs (AMD EPYC).", "Together these used 24 vCPU-minutes."]}}